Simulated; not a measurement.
{"formula": "HfSiO4", "space_group": "I4_1/amd", "property": "a dopant's or impurity's charge states, levels and formation energy", "of": {"defect": "interstitial Mg"}, "series": ["Guests between the atoms in HfSiO4 (I4_1/amd)", "Mg between the atoms in different crystals"], "results": {"r²SCAN": {"method": {"name": "r²SCAN supercell at one k-point, searched from several starting structures in PBEsol, corrected for its size, and set against HSE06's band edges, with the energies of the states that are stable or nearly so from a larger supercell of 252 atoms", "program": "VASP 6.6.1 for the supercells and the alignment of the band edges, and our DFT code for the host's permittivities, gap in HSE06 and competing phases, with our own scripts for the search, the relaxations and the size correction", "known_error": "As it's run here, against 10 measured levels of interstitials (all in Si or Ge), this method was 0.08 eV off on average, or 7% of the gap (18% at worst), where guessing mid-gap is 27% off. Any that it didn't find in the gap (2) count as at its edge. That passed our mark. The tests of the method as it's run here weren't blind: the calculation, and our rules for which values count, were refined after results on those cases had been seen, though nothing was fitted to them. Formation energies were checked only for 8 interstitial 3d metals in Si, and were 0.43 eV (16%) from measured ones on average, and mostly too low.", "formation_energies": "They are VASP's, all raised by 0.04 eV, which is our DFT code's difference from it on single points at a charge of +2, each with its own elements. That is because VASP's PAW files here are lighter. At a charge of −2 the shifted energy still lies about 0.25 eV below our DFT code's."}, "values": {"host_band_gap_in_HSE06_eV": 7.25, "stable_charges": [2, 0], "further_charges_may_be_stable": true, "transition_levels": [{"charges": "+2/0", "above_valence_band_eV": 5.31, "below_conduction_band_eV": 1.93}], "formation_energy_with_fermi_level_at_valence_band_top_eV": {"+2": -5.28, "+1": 0.67, "0": 5.35}, "formation_energy_with_fermi_level_in_mid_gap_eV": 1.97, "growth_for_these_energies": {"favours_the_defect": "most", "chemical_potentials_from_elements_at_0_K_eV": {"Mg": -1.48}, "in_equilibrium_with": ["elemental Si", "solid Mg₂SiO₄ from the Materials Project", "solid HfO₂ from the Materials Project"]}}, "bader_charges": {"method": "Bader's partition of r²SCAN's density in our DFT code, on VASP's structures and spins, in units of e. They are usually much smaller than formal charges.", "by_the_cell's_charge": {"+2": {"guest": 1.73, "nearest_neighbours": [{"element": "O", "count": 6, "mean_charge": -1.59, "in_the_perfect_crystal": -1.53}]}, "0": {"guest": 1.74, "nearest_neighbours": [{"element": "O", "count": 4, "mean_charge": -1.54, "in_the_perfect_crystal": -1.53}]}, "−2": {"guest": 1.75, "nearest_neighbours": [{"element": "O", "count": 6, "mean_charge": -1.52, "in_the_perfect_crystal": -1.53}]}}}, "second_code": {"method": "Our DFT code repeated the stable states in r²SCAN as single points on VASP's structures and spins, with its own PAW files and its own energies of the elements. It then searched each for a lower electronic state, with the spin free and the atoms held. The structures, the band edges, any change in a larger supercell and any hydrogen-like estimate are taken from the first calculation, so those aren't checked.", "levels_above_valence_band": {"(+2/0)": {"VASP_eV": 5.31, "dft_eV": 5.37, "difference_as_percent_of_the_gap": 0.8}}, "formation_energy_from_the_elements_in_mid_gap": {"VASP_eV": 0.46, "dft_eV": 0.49, "difference_as_percent": 7.7}, "search_by_charge": {"+2": "It found no state more than 0.05 eV lower.", "0": "It found no state more than 0.05 eV lower.", "−2": "It found no state more than 0.05 eV lower."}}, "g0w0": {"method": "Our DFT code ran G₀W₀ from r²SCAN, without spin–orbit coupling, on the host's own cell, with a k-mesh of 3×3×3, and on the defect's closed shells, with the supercell's 96 sites and one k-point. A closed shell's quasiparticle gives the level with the atoms held, and our own code corrects that for the cell's size, taking its charge as a point. VASP's energy of the relaxation that follows is added where an electron leaves, and subtracted where one arrives. A level that takes several electrons at once is the mean of its steps. These levels weren't converged in the cell's size or checked against measurements, and a d or f level can depend strongly on the functional from which G₀W₀ starts.", "host's_gap_eV": 8.12, "levels": {"(+2/0)": {"r²SCAN's_level_as_percent_of_HSE06's_gap": 73, "G₀W₀'s_level_above_its_valence_band_eV": 5.81, "as_percent_of_its_gap": 72, "steps": [{"from_charge": 2, "to_charge": 1, "G₀W₀'s_level_with_the_atoms_held_eV": 7.25, "r²SCAN's_relaxation_energy_eV": 0.5, "change_in_a_larger_supercell_eV": -0.04}, {"from_charge": 0, "to_charge": 1, "G₀W₀'s_level_with_the_atoms_held_eV": 2.86, "r²SCAN's_relaxation_energy_eV": 2.0, "change_in_a_larger_supercell_eV": 0.04}]}}}}, "HSE06": {"method": {"name": "HSE06 supercell at one k-point, with the atoms relaxed from where r²SCAN left them after a search in PBEsol, and corrected for its size, with r²SCAN's changes of energy in a larger supercell of 252 atoms", "program": "Our DFT code, after the semilocal runs in VASP 6.6.1, with our own scripts for the search, the relaxations and the size correction", "known_error": "As it's run here, against 9 measured levels of interstitials (all in Si or Ge), this method was 0.13 eV off on average, or 12% of the gap (28% at worst), where guessing mid-gap is 26% off. Any that it didn't find in the gap (2) count as at its edge. That missed our pass mark, since it lacked over a fifth of the levels. It gave no value for 1 more. The tests of the method as it's run here weren't blind: the calculation, and our rules for which values count, were refined after results on those cases had been seen, though nothing was fitted to them."}, "values": {"host_band_gap_eV": 7.25, "stable_charges": [2, 0], "further_charges_may_be_stable": true, "transition_levels": [{"charges": "+2/0", "above_valence_band_eV": 5.37, "below_conduction_band_eV": 1.87}]}}, "DD-RSH-CAM": {"method": {"name": "DD-RSH-CAM supercell at one k-point, with the atoms relaxed from where r²SCAN left them after a search in PBEsol, and corrected for its size, with r²SCAN's changes of energy in a larger supercell of 252 atoms", "program": "Our DFT code, after the semilocal runs in VASP 6.6.1, with our own scripts for the search, the relaxations and the size correction", "known_error": "As it's run here, against 9 measured levels of interstitials (all in Si or Ge), this method was 0.23 eV off on average, or 20% of the gap (54% at worst), and mostly too high, where guessing mid-gap is 26% off. Any that it didn't find in the gap (2) count as at its edge. That missed our pass mark, since it lacked over a fifth of the levels. It gave no value for 1 more. The tests of the method as it's run here weren't blind: the calculation, and our rules for which values count, were refined after results on those cases had been seen, though nothing was fitted to them."}, "values": {"host_band_gap_eV": 8.89, "stable_charges": [2, 0], "further_charges_may_be_stable": true, "transition_levels": [{"charges": "+2/0", "above_valence_band_eV": 6.58, "below_conduction_band_eV": 2.32}]}}}, "agreement": "The functionals r²SCAN, HSE06 and DD-RSH-CAM agree that this defect can turn positive (a donor level), and that it is stable at a charge of +2 and 0. A level counts here however deep it is, and needn't dope the crystal. Further charges may be stable in each. The one level that can be compared is (+2/0): r²SCAN, HSE06 and DD-RSH-CAM put it 73%, 74% and 74% of the way up their gaps, and differ by 1% of the gap. These results aren't independent: the hybrids start from r²SCAN's structures and spins, or from each other's, and try no other charge, and r²SCAN takes HSE06's band edges.", "formation_energy_from_the_elements_in_mid_gap": {"about": "The guest comes from its element at 0 K, and any atom that it replaces returns to its own, so no compound limits their chemical potentials. The Fermi level is in the middle of HSE06's gap, and each method has its own lowest charge there. The elements have r²SCAN's structures and magnetic orders in each method, but for weak moments and moves worth under 0.05 eV, and any change that r²SCAN found in a larger supercell is added in each. Unless it's noted otherwise, the r²SCAN and rev-vdW-DF2 values are VASP's, shifted by our DFT code's difference from it on single points in r²SCAN. The HSE06 value comes from the same code and supercells as its levels, with no dispersion forces. The rev-vdW-DF2 value comes from single points in VASP on r²SCAN's structures and spins, at each charge within 0.5 eV of the lowest in r²SCAN. HSE06's and rev-vdW-DF2's formation energies haven't been checked against measurements.", "r²SCAN": {"program": "VASP, shifted towards our DFT code", "charge": 2, "energy_eV": 0.49}, "HSE06": {"program": "our DFT code", "charge": 2, "energy_eV": 0.62, "by_charge_with_fermi_level_at_valence_band_top_eV": {"+2": -6.62, "0": 4.12}}, "rev-vdW-DF2": {"program": "VASP, shifted towards our DFT code", "charge": 2, "energy_eV": 0.73}, "agreement": {"on_the_sign": "they agree", "spread_eV": 0.24, "spread_as_percent_of_the_mean_size": 39}}, "explaining_quantities": {"about": "These are for the first supercell, and the charges that came out stable, except those whose energy is only an estimate. Each functional relaxes from the last one's structure, and stops once it's predicted to gain under 8 meV more (16 in r²SCAN, after its first step), so distances may be a few hundredths of an Å off its own minimum, or still the last one's. One k-point can split bonds that should be equal, by as much as 6% for a soft centre in a narrow gap, and so a splitting of that size doesn't show a real distortion. A guest's move off its site may be false too. Orbitals are Kohn–Sham ones at the supercell's one k-point, which misses the band edges, and count from that functional's own valence-band top with no correction for the cell's charge, so they aren't transition levels. The nearest atoms needn't all be bonded.", "host_band_edges_on_r²SCAN's_structure_with_the_mean_potentials_aligned": {"r²SCAN": {"valence_band_top_eV": 0.0, "conduction_band_bottom_eV": 5.95}, "HSE06": {"valence_band_top_eV": -0.82, "conduction_band_bottom_eV": 6.43}}, "host_static_permittivity_in_r²SCAN_principal_values": [11.6, 11.6, 11.6], "r²SCAN": {"moments_and_shares": "within VASP's atomic spheres", "by_charge": {"+2": {"nearest_atoms_Å": {"O": [1.9, 1.9, 2.03, 2.04, 2.1, 2.11]}, "largest_move_of_a_host_atom_Å": 0.29, "the_cell's_moment_μB": 0, "highest_filled_orbital": {"eV": -0.1, "percent_on_the_guest": 0}, "lowest_empty_orbital": {"eV": 5.65, "percent_on_the_guest": 1}}, "0": {"nearest_atoms_Å": {"O": [1.87, 1.87, 1.94, 2.06]}, "largest_move_of_a_host_atom_Å": 1.16, "the_cell's_moment_μB": 0, "highest_filled_orbital": {"eV": 2.66, "percent_on_the_guest": 0}, "lowest_empty_orbital": {"eV": 5.75, "percent_on_the_guest": 0}}, "-2": {"is_settled": false, "nearest_atoms_Å": {"O": [1.97, 1.98, 2.06, 2.06, 2.06, 2.06]}, "largest_move_of_a_host_atom_Å": 1.11, "the_cell's_moment_μB": 0, "highest_filled_orbital": {"eV": 2.58, "percent_on_the_guest": 0}, "lowest_empty_orbital": {"eV": 5.83, "percent_on_the_guest": 0}}}}, "HSE06": {"moments_and_shares": "Hirshfeld's and Voronoi's, in our DFT code", "by_charge": {"+2": {"nearest_atoms_Å": {"O": [1.9, 1.9, 2.04, 2.04, 2.1, 2.11]}, "largest_move_of_a_host_atom_Å": 0.29, "the_cell's_moment_μB": 0, "highest_filled_orbital": {"eV": -0.1, "percent_on_the_guest": 0}, "lowest_empty_orbital": {"eV": 6.9, "percent_on_the_guest": 3}}, "0": {"nearest_atoms_Å": {"O": [1.86, 1.86, 1.94, 2.06]}, "largest_move_of_a_host_atom_Å": 1.17, "the_cell's_moment_μB": 0, "highest_filled_orbital": {"eV": 2.97, "percent_on_the_guest": 0}, "lowest_empty_orbital": {"eV": 7.01, "percent_on_the_guest": 1}}, "-2": {"is_settled": false, "nearest_atoms_Å": {"O": [1.97, 1.97, 2.06, 2.06, 2.06, 2.06]}, "largest_move_of_a_host_atom_Å": 1.11, "the_cell's_moment_μB": 0, "highest_filled_orbital": {"eV": 2.91, "percent_on_the_guest": 0}, "lowest_empty_orbital": {"eV": 7.1, "percent_on_the_guest": 0}}}}, "DD-RSH-CAM": {"moments_and_shares": "Hirshfeld's and Voronoi's, in our DFT code", "by_charge": {"+2": {"nearest_atoms_Å": {"O": [1.88, 1.88, 2.03, 2.04, 2.1, 2.11]}, "largest_move_of_a_host_atom_Å": 0.3, "the_cell's_moment_μB": 0, "highest_filled_orbital": {"eV": -0.09, "percent_on_the_guest": 0}, "lowest_empty_orbital": {"eV": 8.56, "percent_on_the_guest": 3}}, "0": {"nearest_atoms_Å": {"O": [1.85, 1.85, 1.92, 2.04]}, "largest_move_of_a_host_atom_Å": 1.16, "the_cell's_moment_μB": 0, "highest_filled_orbital": {"eV": 3.44, "percent_on_the_guest": 0}, "lowest_empty_orbital": {"eV": 8.66, "percent_on_the_guest": 1}}, "-2": {"is_settled": false, "nearest_atoms_Å": {"O": [1.98, 1.98, 2.06, 2.06, 2.06, 2.06]}, "largest_move_of_a_host_atom_Å": 1.1, "the_cell's_moment_μB": 0, "highest_filled_orbital": {"eV": 3.38, "percent_on_the_guest": 0}, "lowest_empty_orbital": {"eV": 8.74, "percent_on_the_guest": 0}}, "-3": {"is_settled": false, "nearest_atoms_Å": {"O": [1.98, 1.98, 2.01, 2.06, 2.06, 2.08]}, "largest_move_of_a_host_atom_Å": 1.11, "the_cell's_moment_μB": 1, "moment_on_the_guest_μB": 0.01, "highest_filled_orbital": {"eV": 6.79, "percent_on_the_guest": 0}, "lowest_empty_orbital": {"eV": 8.76, "percent_on_the_guest": 0}}}}}, "structure": {"host": {"relaxed_in": "r²SCAN", "relaxed_by": "our DFT code", "origin_choice": 2, "cell": {"a": 6.581, "c": 5.971}, "sites": [["Hf", "4a", 0, 0.75, 0.125], ["Si", "4b", 0, 0.25, 0.375], ["O", "16h", 0, 0.0654, 0.1948]], "starting_structure": "a measured one from the Crystallography Open Database"}, "defect_in_r²SCAN": {"supercell_vectors_Å": [[6.581, -6.581, 5.971], [6.581, 6.581, 5.971], [-6.581, -6.581, 5.971]], "the_16_nearest_atoms_from_the_guest_by_charge_Å": {"+2": [["O", -1.86, 0.28, -0.3], ["O", 1.85, 0.28, 0.32], ["O", 0.4, -1.65, -1.11], ["O", -0.41, -1.65, 1.14], ["O", 0.39, 1.35, -1.56], ["O", -0.39, 1.35, 1.58], ["Si", 1.8, 1.57, -0.74], ["Si", -1.8, 1.56, 0.76], ["Hf", -1.81, -1.94, -0.79], ["Hf", 1.8, -1.94, 0.82], ["O", -1.68, -0.6, -2.61], ["O", 1.68, -0.6, 2.64], ["Hf", -1.71, 1.51, -2.25], ["Hf", 1.7, 1.5, 2.27], ["O", -1.76, 2.72, -0.34], ["O", 1.76, 2.72, 0.37]], "0": [["O", -0.09, -1.67, -0.83], ["O", 1.08, -0.05, 1.53], ["O", -0.06, 1.94, -0.11], ["O", -1.92, -0.2, 0.71], ["O", 1.06, 0.65, -2.11], ["Si", 1.2, 2.0, -1.18], ["O", -2.03, 0.62, -1.55], ["Si", 1.25, -2.48, -0.13], ["O", 2.33, -1.43, -0.83], ["Hf", 1.2, 1.91, 1.92], ["Hf", -2.22, -1.52, -1.25], ["Hf", -2.21, 1.97, 0.34], ["O", 2.38, 1.95, -0.09], ["O", -0.93, 1.96, 2.22], ["Si", -2.13, -1.43, 1.8], ["O", 1.18, -2.64, 1.48]], "-2, not settled": [["O", -0.3, -0.01, 1.95], ["O", 0.3, 0.0, -1.95], ["O", -1.64, 1.19, -0.34], ["O", 1.65, 1.19, 0.33], ["O", 1.64, -1.2, 0.33], ["O", -1.64, -1.2, -0.35], ["Si", -2.66, 0.0, 0.29], ["Si", 2.66, -0.01, -0.3], ["Hf", 1.61, -0.01, 2.48], ["Hf", -1.61, -0.01, -2.49], ["O", -0.42, 3.26, 1.14], ["O", 0.42, 3.26, -1.15], ["O", -2.93, -0.01, 1.89], ["O", -0.42, -3.27, 1.14], ["O", 0.42, -3.27, -1.15], ["O", 2.93, -0.01, -1.9]]}}}, "notes": {"on all the methods": ["Charges from +2 to −4 were calculated, in a supercell of 96 atoms whose images lie 11.1 Å apart. There, at one mean-value k-point, away from Γ, VASP relaxed 81 defect structures with PBEsol, and then, with r²SCAN, the best at each charge that the defect held. A relaxation stops, often at its first step in the second functional, once it is predicted to gain under 4 meV more in the first or 8 meV in the second (16 after its first step), and that gain is counted. One that runs out of steps may have up to 50 meV left. The size correction (after Kumagai and Oba) uses a static permittivity of 11.6. Of the structures in PBEsol, 40 began from random places, at charges of +2, 0, −2 and −3, and five of these came to no usable end. Where PBEsol left other forms near the best there, the lowest few were relaxed in r²SCAN too. Last, ten in PBEsol began from the best structure of a nearby charge. That stage found no clearly lower state that is counted.", "Only its likeliest places and some random ones were calculated, so a lower one may have been missed.", "A guest that takes a host atom's site, and leaves that atom between the others, can count as this defect too, but the search often misses such forms. The values aren't compared with those of the two as separate defects, which may cost less.", "Only the nearest neighbours are listed, so longer bonds may be left out.", "Every value leaves out spin–orbit coupling, which in r²SCAN hardly changes the host's gap.", "The host was relaxed with its symmetry kept. On a coarser k-mesh that both codes took, VASP's gap with the supercell's PAW files differs from our DFT code's in HSE06 by −0.108 eV (−1.5%), and in DD-RSH-CAM by −0.195 eV (−2.2%). The conduction-band bottom is set by our DFT code's gap, so depths below it from VASP's cells would change by as much against VASP's own.", "DD-RSH-CAM's share of exact exchange comes from the electronic permittivity in r²SCAN, and wasn't made self-consistent. Fitted to the screening in the random-phase approximation on r²SCAN's bands, its inverse range is 1.49 Å⁻¹.", "The search can still miss a lower structure. In 91 settled defects of a random sample, twelve further random starting structures at each charge that they held lowered the least energy at some Fermi level by over 0.1 eV in 11, in r²SCAN's first supercell. The median of those falls was 0.4 eV (17% of the gap), and the largest 1.9 eV. Counting unstable charges too, 27 of 424 states fell by over 0.1 eV. This record's values include no such further random structures.", "To scale any error here, 0.1 eV is 1.4% of this crystal's gap in HSE06. The tests and other runs of ours that the methods' notes cite mostly used earlier builds of the programs."], "on r²SCAN": ["Aligned by the mean electrostatic potential, HSE06's valence-band top lies 0.82 eV below r²SCAN's, and its conduction-band bottom 0.48 eV above r²SCAN's, whose gap is 5.95 eV with the supercell's settings. Unless it is said below, a deep level stays put while those edges move, so its depth changes by that edge's shift.", "With r²SCAN, VASP also relaxed the states that are stable or nearly so in a larger supercell, of 252 atoms whose images lie 14.5 Å apart, and corrected them likewise. That changed their energies by +0.02 eV at +2, −0.02 eV at +1, +0.02 eV at 0, +0.21 eV at −1 and +0.33 eV at −2. The results include those changes, while the structures are the first cell's. Any other charge takes the change of the nearest one that was repeated. Counting from the valence-band top, the first cell alone gave (+2/0) at 5.31 eV; (0/−2) at 5.35 eV. Not all of that is settled. A still larger cell might move (0/−2) by up to as much again, either way.", "The level (+2/0) takes more than one electron at once (negative U), and there the charge +1 lies 0.63 eV higher.", "At a charge of +2, it has 6 O at 1.90 to 2.11 Å. At a charge of 0, it has 4 O at 1.87 to 2.06 Å, and one Si atom has moved 1.2 Å away from it. At a charge of −2, it has 6 O at 1.97 to 2.06 Å, and 2 Si atoms have moved 1.1 Å away from it.", "From its element at 0 K, whatever else that would form, it costs 1.48 eV less.", "At a charge of −2 the defect has more electrons than its kind usually holds. The extra electrons may be trapped on the host's atoms beside it, and no run shows whether they would be lower if trapped far away.", "A charge more negative than 0 would be unusual for this defect, and isn't counted. Whether a charge more negative than 0 is stable isn't known, since that turns on an energy that this method can't give.", "These numbers aren't settled, and are only for information. With the Fermi level at the valence-band top, the formation energy came out at 11.72 eV at a charge of −1, 16.36 eV at −2, 24.03 eV at −3 and 33.12 eV at −4. Counted from the valence-band top, the runs put the level (0/−2) at 5.51 eV.", "O₂ is taken as no richer than at 1000 K and 1 bar, and all else is at 0 K. With the Fermi level less than 2.64 eV above the valence-band top its energy is below zero, so it would form until it had pushed the Fermi level back.", "HSE06 often makes so wide a gap too narrow, by a few tenths of an eV or, in the widest, by over 2 eV, so levels may lie further from one edge or both than is given, and one just inside the true gap may be missed. The edges' error also passes into the formation energies of charged states, and of those with a shallow or localised carrier.", "The chemical potentials rest on energies at 0 K in r²SCAN, by our DFT code, of the elements, the host and any competing phases, each relaxed within its symmetry and searched for lower magnetic states in small cells. Those phases were picked from lists of known and predicted crystals by earlier calculations and learned potentials' estimates, so one may have been missed. Unmeasured cells that seem to be only the host with a little of the guest weren't counted.", "Between the charges +2 and 0 this Mg's Bader charge changes by only 0.01 e, so the carriers that make that difference probably lie mostly on the host's atoms.", "Between the charges 0 and −2 this Mg's Bader charge changes by only 0.01 e, so the carriers that make that difference probably lie mostly on the host's atoms."], "on HSE06": ["Our DFT code then relaxed the perfect cell and seven of the defect's structures in HSE06, on the same lattice. The perfect cell's atoms moved by up to 0.01 Å, which gained 0.07 eV, and the defect's structures were given the same moves beforehand. The valence-band top and the gap of 7.24 eV are HSE06's by our DFT code for the crystal's own cell, whose atoms were relaxed likewise, but on a k-mesh and with its symmetry kept. That hardly changed the gap.", "The study in r²SCAN has these doubts. A charge more negative than 0 would be unusual for this defect, and isn't counted. Whether a charge more negative than 0 is stable isn't known, since that turns on an energy that this method can't give. The hybrid started only from its structures, so a level beside a charge of −2 isn't settled here either.", "At each structure's end our DFT code searched for a lower electronic state, with the net spin free. The atoms were held in that search, so it can miss a state that is lower only once they have moved. For the states that count it found none more than 0.03 eV lower.", "With r²SCAN, VASP also relaxed the states that are stable or nearly so in a larger supercell, of 252 atoms whose images lie 14.5 Å apart, and corrected them likewise. That changed their energies by +0.02 eV at +2, −0.02 eV at +1, +0.02 eV at 0, +0.21 eV at −1 and +0.33 eV at −2. HSE06 wasn't run in that cell, and its energies at those charges are given the same changes. A still larger cell might move a level by up to as much again, either way. Any other charge takes the change of the nearest one that was repeated.", "As the Fermi level rises through the gap, the defect's charge seems to go from +2 to 0, then −2. (+2/0) lies 5.37 eV above the valence-band top and 1.87 eV below the conduction-band bottom. It takes more than one electron at once (negative U), and there the charge +1 lies 0.58 eV higher. (0/−2) isn't settled, and came out 5.60 eV above the valence-band top and 1.64 eV below the conduction-band bottom. It takes more than one electron at once (negative U), and there the charge −1 lies 0.98 eV higher.", "Counting from the valence-band top, the study from r²SCAN's energies, in the same gap, has (+2/0) at 5.31 eV; (0/−2) at 5.51 eV. Not all of that study's levels are settled.", "At a charge of +2, it has 6 O at 1.90 to 2.11 Å. At a charge of 0, it has 4 O at 1.86 to 2.06 Å, and one Si atom has moved 1.2 Å away from it. At a charge of −2, it has 6 O at 1.97 to 2.06 Å, and 2 Si atoms have moved 1.1 Å away from it.", "The defect's own relaxation in HSE06 gained 0.01 eV at +2, 0.15 eV at +1, 0.02 eV at 0, 0.02 eV at −1, 0.02 eV at −2, 0.02 eV at −3 and 0.03 eV at −4.", "At a charge of −2 the defect has more electrons than its kind usually holds. The extra electrons may be trapped on the host's atoms beside it, and no run shows whether they would be lower if trapped far away.", "HSE06 often makes so wide a gap too narrow, by a few tenths of an eV or, in the widest, by over 2 eV, so levels may lie further from one edge or both than is given, and one just inside the true gap may be missed."], "on DD-RSH-CAM": ["Our DFT code then relaxed the perfect cell and seven of the defect's structures in DD-RSH-CAM, on the same lattice. The perfect cell's atoms moved by up to 0.01 Å, which gained 0.30 eV, and the defect's structures were given the same moves beforehand. The valence-band top and the gap of 8.89 eV are DD-RSH-CAM's by our DFT code for the crystal's own cell, whose atoms were relaxed likewise, but on a k-mesh and with its symmetry kept. That narrowed the gap by 0.03 eV. DD-RSH-CAM's share of exact exchange falls from 100% at short range to 27% at long range, which is the inverse of the crystal's electronic permittivity, and is half way between at 0.3 Å. Where a band edge is made of d levels whose shell isn't full, DD-RSH-CAM's gap can be far too wide: by 1 to 3 eV in the monoxides from MnO to NiO (Liu et al., 2020, J. Phys.: Condens. Matter 32, 015502). In our tests it is 0.7 eV too wide in TiO₂, whose shell is empty, and in LiCoO₂, whose cobalt has no moment, it is 6.5 eV where HSE06 gives 4.2.", "The study in r²SCAN has these doubts. A charge more negative than 0 would be unusual for this defect, and isn't counted. Whether a charge more negative than 0 is stable isn't known, since that turns on an energy that this method can't give. The hybrid started only from its structures, so a level beside a charge of −2 isn't settled here either.", "At each structure's end our DFT code searched for a lower electronic state, with the net spin free. The atoms were held in that search, so it can miss a state that is lower only once they have moved. For the states that count it found none more than 0.03 eV lower.", "With r²SCAN, VASP also relaxed the states that are stable or nearly so in a larger supercell, of 252 atoms whose images lie 14.5 Å apart, and corrected them likewise. That changed their energies by +0.02 eV at +2, −0.02 eV at +1, +0.02 eV at 0, +0.21 eV at −1 and +0.33 eV at −2. DD-RSH-CAM wasn't run in that cell, and its energies at those charges are given the same changes. A still larger cell might move a level by up to as much again, either way. Any other charge takes the change of the nearest one that was repeated.", "As the Fermi level rises through the gap, the defect's charge seems to go from +2 to 0, then −2, then −3. (+2/0) lies 6.58 eV above the valence-band top and 2.32 eV below the conduction-band bottom. It takes more than one electron at once (negative U), and there the charge +1 lies 0.42 eV higher. (0/−2) isn't settled, and came out 6.80 eV above the valence-band top and 2.09 eV below the conduction-band bottom. It takes more than one electron at once (negative U), and there the charge −1 lies 1.01 eV higher. (−2/−3) isn't settled, and came out 8.47 eV above the valence-band top and 0.42 eV below the conduction-band bottom.", "Counting from the valence-band top, the study from r²SCAN's energies, in HSE06's gap of 7.2 eV, has (+2/0) at 5.31 eV; (0/−2) at 5.51 eV. That puts (+2/0) 1.93 eV and (0/−2) 1.74 eV below HSE06's conduction-band bottom. Not all of that study's levels are settled.", "At a charge of +2, it has 6 O at 1.88 to 2.11 Å. At a charge of 0, it has 4 O at 1.85 to 2.04 Å, and one Si atom has moved 1.2 Å away from it. At a charge of −2, it has 6 O at 1.98 to 2.06 Å, and 2 Si atoms have moved 1.1 Å away from it. At a charge of −3, with one unpaired electron and 73% of the atoms' spin on one Hf, it has 6 O at 1.98 to 2.08 Å, and 2 Si atoms have moved 1.1 Å away from it.", "The defect's own relaxation in DD-RSH-CAM gained 0.02 eV at +2, 0.29 eV at +1, 0.04 eV at 0, 0.03 eV at −1, 0.03 eV at −2, 0.42 eV at −3 and 0.07 eV at −4.", "The following capture's numbers are only for information, and aren't settled, since one of its two states isn't counted as stable. At a charge of 0 the defect can capture a hole from the valence-band top, which frees 6.15 eV. The atoms then move, by 8.6 amu^½ Å in mass-weighted distance, and give 2.53 eV to phonons, so the emission peaks at 3.62 eV. Of that relaxation, 0.31 eV is the correction for the cell's size, mostly for the ions' polarisation beyond it. The motion and its forces are only those within the cell. Any error in DD-RSH-CAM's gap passes into these energies. So this capture's relaxation probably includes a step from one well to another, which one pair of parabolas doesn't describe, and no phonon energy, Huang–Rhys factor, barrier or width is given. This capture is at the level (+1/0), 6.15 eV above the valence-band top and 2.74 eV below the conduction-band bottom. That isn't among the levels above, since the state at a charge of +1 misses being stable by 0.42 eV where it comes nearest. In that state, with one unpaired electron and 67% of the atoms' spin on one Hf, it has 6 O at 1.91 to 2.24 Å.", "At a charge of −2 or −3 the defect has more electrons than its kind usually holds. The extra electrons may be trapped on the host's atoms beside it, and no run shows whether they would be lower if trapped far away."]}, "run_times": ["HSE06 single point, with a search for lower states, in our DFT code (96 atoms): 1,810 s on 8 vCPUs (Intel Xeon).", "HSE06 relaxation, with a search for lower states, in our DFT code, 8 runs (96 to 97 atoms): 587 to 4,967 s each on 8 vCPUs (AMD EPYC, Intel Xeon).", "HSE06 band edges of the host in our DFT code (12 atoms): 18 s on 16 vCPUs (AMD EPYC).", "HSE06 relaxation of the host's own cell in our DFT code (12 atoms): 39 s on 8 vCPUs (AMD EPYC).", "HSE06 band edges of the host in our DFT code (12 atoms): 88 s on 8 vCPUs (Intel Xeon).", "DD-RSH-CAM single point, with a search for lower states, in our DFT code, 2 runs (96 to 97 atoms): 1,566 to 2,568 s each on 8 vCPUs (Intel Xeon).", "DD-RSH-CAM relaxation, with a search for lower states, in our DFT code, 9 runs (96 to 97 atoms): 1,277 to 9,694 s each on 8 vCPUs (AMD EPYC, Intel Xeon).", "DD-RSH-CAM band edges of the host in our DFT code (12 atoms): 33 s on 16 vCPUs (AMD EPYC).", "DD-RSH-CAM relaxation of the host's own cell in our DFT code (12 atoms): 637 s on 8 vCPUs (Intel Xeon).", "DD-RSH-CAM band edges of the host in our DFT code (12 atoms): 148 s on 8 vCPUs (Intel Xeon).", "HSE06 single point of a reference in our DFT code (2 atoms): 24 s on 8 vCPUs (AMD EPYC).", "r²SCAN single point, with a search for lower states, in our DFT code, 4 runs (96 to 97 atoms): 72 to 221 s each on 8 vCPUs (AMD EPYC, Intel Xeon).", "r²SCAN single point of a reference in our DFT code (2 atoms): 4 s on 8 vCPUs (AMD EPYC).", "G₀W₀ of the host in our DFT code (12 atoms): 10 s on 16 vCPUs (AMD EPYC).", "G₀W₀ of a doped supercell in our DFT code, 3 runs (97 atoms): 145 to 270 s each on 16 vCPUs (Intel Xeon)."]}